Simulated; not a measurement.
{"formula": "BaSr3Ge2", "space_group": "Pmc2_1", "property": "Pockels effect", "method": {"name": "r²SCAN perturbation theory for χ⁽²⁾, the Raman tensors, the Born charges and the vibrations at Γ, in a clamped cell at 0 K and at low optical frequency", "program": "The DFT code, with our own scripts for combining those by Veithen, Gonze and Ghosez's formula", "known_error": "The error of these figures isn't known, since our tests against measurement counted no such run."}, "caution": "Some of these results are doubtful; see the notes after them.", "structure": {"cell": {"a": 5.222, "b": 9.624, "c": 8.385}, "sites": [["Ba", "2a", 0, 0.076, 0], ["Sr", "2a", 0, 0.3323, 0.3714], ["Sr", "2b", 0.5, 0.1735, 0.6665], ["Sr", "2b", 0.5, 0.4254, 0.0426], ["Ge", "2a", 0, 0.3538, 0.7575], ["Ge", "2b", 0.5, 0.1523, 0.2777]], "relaxed_in": "r²SCAN", "starting_structure": "a calculated one from the Alexandria database"}, "values": {"largest_r_pm_per_V": null, "largest_n3r_pm_per_V": null, "largest_n3r_over_the_permittivity_along_the_field_pm_per_V": null}, "ground_state": {"method": "r²SCAN", "program": "dft", "energy_above_hull_meV_per_atom": 4, "magnetic_order": "none"}, "notes_on_the_results": {"notes": ["This run failed a check, so its figures are only in these notes, as calculated, and aren't given as values. In r²SCAN the least direct gap is only 0.37 eV, under our limit of 0.7 eV, below which a response of third order depends strongly on the gap, and may not be converged.", "The electrons' response keeps r²SCAN's own gap, which is about 0.4 eV on its k-mesh, though a mesh can miss the band edges. The cell is clamped, as above its acoustic resonances, so the part that a piezoelectric strain adds is left out.", "r in pm/V, with its electrons' and its ions' parts in brackets, and x, y and z along a, b and c: r₃₃ = +5.71 (+4.94, +0.77), r₁₃ = +3.70 (+0.64, +3.07), r₂₃ = +2.88 (+1.30, +1.57), r₄₂ = +1.88 (+1.20, +0.68), r₅₁ = +0.15 (+0.65, −0.50), and symmetry gives the rest.", "The largest coefficient for any polarisation of the light and direction of the field is 5.71 pm/V, for light polarised along c and a field along c. The clamped permittivity along that field is 29.4.", "Of that coefficient, taken as positive, the electrons give +4.94 pm/V and the ions +0.77. The ions' largest parts come from the vibrations at 85 cm⁻¹ (+0.97 pm/V, with its kinetic energy 68% on Sr, 19% on Ge and 13% on Ba), 51 cm⁻¹ (+0.67 pm/V, with 53% on Ba, 37% on Sr and 10% on Ge) and 118 cm⁻¹ (−0.52 pm/V, with 51% on Sr and 44% on Ge).", "The electrons' refractive index n at low frequency is 3.802 for light polarised along a, 3.606 along b and 3.762 along c. A field E changes the refractive index n by −n³rE/2.", "The product n³r reaches 304 pm/V, for about the same light and field as r.", "The ratio of n³r to the clamped permittivity along the field reaches 10.4 pm/V, for about the same light and field as r.", "The remaining notes are on the crystal's structure and ground state.", "In r²SCAN, a gap as narrow as this crystal's is often half the real one, or less."]}, "run_times": {"this_property": ["r²SCAN DFPT Raman tensors and χ⁽²⁾ with their ground state (12 atoms, 45 k-points, 325-point k-mesh for the density and further k-points of its own for the field's response): 9.9 min on 16 vCPUs (AMD EPYC).", "r²SCAN DFPT Γ-point phonons, permittivity and Born charges with their ground state (12 atoms, 90 k-points, further k-points of its own for the field's response): 5.0 min on 16 vCPUs (Intel Xeon).", "Together these used 4.0 vCPU-hours."]}}